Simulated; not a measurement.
{"formula": "Lu2CoAl3", "space_group": "P6_3/mmc", "property": "phonon-limited electrical resistivity", "method": {"name": "An attempt at harmonic phonons and their coupling to each spin's electrons by linear response in PBEsol, without spin–orbit coupling", "program": "dft", "known_error": "It leaves out magnons and disorder of the spins, and in our tests it gave 0.24 to 0.79 times the measured resistivities of seven magnets that are ordered at 300 K, and Fe's current a polarisation of 21%, against 77% measured in a film (arXiv:2412.20531)."}, "notes": ["It's in PBEsol since we don't run r²SCAN's linear response on magnets.", "The remaining notes are on the crystal's structure and ground state.", "r²SCAN can give a metal moments that are too large, or that the real one lacks, and can choose the wrong order."], "caution": "The crystal's structure or ground state is in some doubt; see the notes after the results.", "values": {"resistivity_300K_microohm_cm": null}, "structure": {"cell": {"a": 5.376, "c": 8.494}, "sites": [["Lu", "4f", "1/3", "2/3", 0.0576], ["Co", "2a", 0, 0, 0], ["Al", "6h", 0.8361, 0.6722, 0.25]], "relaxed_in": "r²SCAN", "starting_structure": "a calculated one from the Materials Project"}, "ground_state": {"method": "r²SCAN", "program": "dft", "energy_above_hull_meV_per_atom": 0, "magnetic_order": "antiferromagnetic"}, "notes_on_the_results": {"notes": ["No value is given. PBEsol loses its moments, so the response would be of another state than the ground state's. Either state may be the real one.", "The remaining notes are on the crystal's structure and ground state.", "Learned potentials relaxed some other structures of this formula and put them higher, and DFT didn't calculate them, so one may still be lower.", "A non-collinear magnetic order, of which none was calculated, is likely to be lower.", "In its magnetic order, a distortion strains the crystal by up to 0.2%, which is averaged out in the structure that is given."]}, "run_times": {"this_property": ["PBEsol single point (24 atoms, 24 k-points, spin-polarised): 27 s on 4 vCPUs (Intel Xeon).", "PBEsol single point, 2 runs (24 atoms, 224 k-points): 18 s and 47 s (spin-polarised) on 16 vCPUs (Intel Xeon).", "PBEsol relaxation (24 atoms, 90 k-points, 5 steps): 13 s on 16 vCPUs (Intel Xeon).", "Together these used 23 vCPU-minutes."]}}